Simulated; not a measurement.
{"formula": "ErP5O14", "space_group": "C2/c", "property": "orbital make-up of the electronic states", "method": {"name": "r²SCAN, with Löwdin's projections of the states", "program": "our DFT code", "known_error": "In our tests on 61 crystals, our DFT code and VASP agreed within 0.05 eV on a centre and 1 point on a share nine times in ten, but another choice of orbitals often changes a share by 10 to 60% of itself, and typically moves a centre by 0.1 eV, or by 0.3 for an early metal's d and 0.7 for a metal's p."}, "notes": ["Our DFT code projects the states on free atoms' orbitals, made orthogonal by Löwdin's method, and our own script averages over energy, so counts and shares are approximate.", "A shell's centre is the mean energy of the middle 80% of its filled states, over all its element's atoms, and its marks are the means around their 10% and 90% points. Its count includes its share of the bonds, so a formally empty shell has one too.", "Energies are from the valence-band top, and states are counted down to −12 eV. A shell may have gaps between its marks, so its centre is a mean and needn't be a level. Weight in a distant band can pull a mark far out, and the centre too.", "The shares of the highest filled and the lowest empty state are means over any states that are degenerate with them. Those within 0.3 eV can differ, since a flatter band nearby can outweigh that state.", "The d shell of Er is wide enough to take in part of the neighbours' states, so its weight in the filled states can be too high.", "The remaining notes are on the crystal's structure and ground state.", "Er is calculated as trivalent, with its 4f electrons held in the core, so their moment and levels are left out. Its PAW file is pslibrary's, regenerated with an added f projector that was set by agreement with VASP.", "The gap in r²SCAN is usually too narrow, but the 4f levels that are left out, above all Pr's and Tb's, can really lie inside a wide gap, and make the real one narrower still."], "caution": "Some of these results are doubtful; see the notes after them.", "values": {"filled_shells": {"Er 5d": {"electrons_per_atom": 1.1, "centre_eV": -3.75, "lower_mark_eV": -5.8, "upper_mark_eV": -1.3}, "P 3p": {"electrons_per_atom": 1.1, "centre_eV": -5.93, "lower_mark_eV": -10.2, "upper_mark_eV": -1.7}, "O 2p": {"electrons_per_atom": 4.9, "centre_eV": -3.07, "lower_mark_eV": -7.5, "upper_mark_eV": -0.6}}, "shares_within_0.3_eV_of_the_valence_band_top_percent": {"O 2p": 96, "P 3p": 1, "the rest": 2}, "shares_within_0.3_eV_of_the_conduction_band_bottom_percent": {"O 2p": 7, "P 3p": 3, "the rest": 89}, "shares_of_the_highest_filled_state_percent": {"O 2p": 97, "P 3p": 1, "the rest": 2}, "shares_of_the_lowest_empty_state_percent": {"O 2p": 6, "P 3p": 2, "the rest": 92}}, "structure": {"cell": {"a": 12.867, "b": 12.748, "c": 12.387, "beta": 91.37}, "sites": [["Er", "4e", 0, 0.0194, 0.25], ["Er", "4e", 0, 0.4684, 0.25], ["P", "8f", 0.0242, 0.35, 0.5337], ["P", "8f", 0.1453, 0.0339, 0.9993], ["P", "8f", 0.1492, 0.1686, 0.6031], ["P", "8f", 0.1757, 0.2478, 0.2604], ["P", "8f", 0.1827, 0.3642, 0.8907], ["O", "8f", 0.0246, 0.4, 0.4269], ["O", "8f", 0.06, 0.4043, 0.6338], ["O", "8f", 0.0771, 0.0653, 0.0883], ["O", "8f", 0.0861, 0.2407, 0.5225], ["O", "8f", 0.09, 0.1283, 0.6934], ["O", "8f", 0.0916, 0.3025, 0.9437], ["O", "8f", 0.111, 0.0385, 0.8856], ["O", "8f", 0.114, 0.154, 0.2852], ["O", "8f", 0.1264, 0.3486, 0.2314], ["O", "8f", 0.1528, 0.4528, 0.8216], ["O", "8f", 0.1933, 0.0826, 0.5259], ["O", "8f", 0.2434, 0.274, 0.8352], ["O", "8f", 0.2455, 0.2372, 0.636], ["O", "8f", 0.2495, 0.3972, 0.9929]], "relaxed_in": "r²SCAN", "starting_structure": "a calculated one from the Materials Project"}, "ground_state": {"method": "r²SCAN", "program": "our DFT code", "energy_above_hull_meV_per_atom": 0, "magnetic_order_without_4f_moments": "none"}, "notes_on_the_results": {"notes": ["What a shell has below the lowest energy that is counted, as in the 2s bands of N, O and F, is left out, so its count can be short. That limit may run through a band here, so the marks and centres of P 3p may depend on it.", "The rest of the states lies in shells that aren't named, such as most elements' outer s, or in no orbital, as between the atoms. At the conduction-band bottom it is so large that the named shells are a poor description. Most metals' empty p shells aren't projected on, so their neighbours' counts and shares take in part of that weight."]}, "run_times": {"this_property": ["Our DFT code, r²SCAN single point with density of states (80 atoms, 3×3×3 k-mesh, 180-point k-mesh for the density of states): 5.3 min on 16 vCPUs (Intel Xeon)."]}}